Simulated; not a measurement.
{"series": "Reductive elimination of H–NiPr2 from MH2(NiPr2), in the gas", "what_changes": "the central atom, M", "about": "These values are gathered from the members' own records, and the series may have further members that aren't given here. A pair of members is compared in the methods that have both. The methods disagree on it if two put it in opposite orders, each by more than any stated margin, and it's otherwise too close to tell if one is within that margin. Signs are counted likewise. A percentage is null where the mean size is within the margin. Agreement between methods doesn't show that they're right.", "quantities": [{"quantity": "the reaction's enthalpy at 298 K, in kJ/mol", "methods_and_checks": ["Single points, in Gaussian bases, on PBE0-D3(BJ) structures, with shared vibrational and spin–orbit terms. CCSD(T) is in a triple-zeta basis, with MP2's correction to quadruple zeta. A member may never have been made. The check that follows covers only the members that are marked as within it. On 16 measured enthalpies of reductive elimination (of H2, CH4, SiH4 or a halogen, mostly from groups 13 and 14), ωB97M-V is off by a mean of 11 kJ/mol (3.7%), and passes the marks that were set beforehand."], "members": [{"member": "BH2(NiPr2)", "note": "The DFT code warned of the saddle in ωB97M-V (changed spin), so that method's value is less sure. Its own record has more doubts.", "ωB97M-V": 500.7, "PBE0-D3(BJ)": 519.7, "r²SCAN-D4": 520.4, "ωB97M(2)": 506.5, "CCSD(T)": 483.0}, {"member": "AlH2(NiPr2)", "note": "The DFT code warned of the saddle in ωB97M-V (changed spin), so that method's value is less sure. Its own record has more doubts.", "ωB97M-V": 197.2, "PBE0-D3(BJ)": 202.4, "r²SCAN-D4": 222.2, "ωB97M(2)": 199.6, "CCSD(T)": 200.0}, {"member": "GaH2(NiPr2)", "ωB97M-V": 100.7, "PBE0-D3(BJ)": 108.1, "r²SCAN-D4": 124.4, "ωB97M(2)": 113.1, "CCSD(T)": 108.7}, {"member": "InH2(NiPr2)", "ωB97M-V": 18.2, "PBE0-D3(BJ)": 15.1, "r²SCAN-D4": 26.2, "ωB97M(2)": 20.4, "CCSD(T)": 11.6}, {"member": "PH2(NiPr2)", "ωB97M-V": 206.8, "PBE0-D3(BJ)": 197.1, "r²SCAN-D4": 188.4, "ωB97M(2)": 200.3, "CCSD(T)": 189.9}, {"member": "AsH2(NiPr2)", "ωB97M-V": 108.7, "PBE0-D3(BJ)": 112.6, "r²SCAN-D4": 108.6, "ωB97M(2)": 118.0, "CCSD(T)": 109.3}, {"member": "SbH2(NiPr2)", "ωB97M-V": 61.3, "PBE0-D3(BJ)": 63.2, "r²SCAN-D4": 57.9, "ωB97M(2)": 68.3, "CCSD(T)": 62.3}, {"member": "BiH2(NiPr2)", "note": "BiH has a degenerate ground state, whose spin–orbit lowering (about 30 kJ/mol to first order) is treated only roughly, and may be missed in part or wholly. Every method shares that error.", "ωB97M-V": -35.0, "PBE0-D3(BJ)": -30.3, "r²SCAN-D4": -34.9, "ωB97M(2)": -28.5, "CCSD(T)": -29.9}], "agreement": {"margin": 4.0, "all methods": {"on_each_member's_sign": {"agree": 8, "disagree": 0}, "on_each_pair's_order": {"agree": 26, "disagree": 2}}, "PBE0-D3(BJ) against ωB97M-V": {"on_each_member's_sign": {"agree": 8, "disagree": 0}, "on_each_pair's_order": {"agree": 27, "disagree": 1}, "mean_difference": 3.66, "mean_absolute_difference_as_percent_of_the_mean_size": 4.5, "mean_absolute_difference_in_changes_between_members_as_percent_of_their_mean_size": 5.2}, "r²SCAN-D4 against ωB97M-V": {"on_each_member's_sign": {"agree": 8, "disagree": 0}, "on_each_pair's_order": {"agree": 26, "disagree": 2}, "mean_difference": 6.82, "mean_absolute_difference_as_percent_of_the_mean_size": 8.0, "mean_absolute_difference_in_changes_between_members_as_percent_of_their_mean_size": 9.9}, "ωB97M(2) against ωB97M-V": {"on_each_member's_sign": {"agree": 8, "disagree": 0}, "on_each_pair's_order": {"agree": 27, "disagree": 0, "too_close_to_tell": 1}, "mean_difference": 4.89, "mean_absolute_difference_as_percent_of_the_mean_size": 4.2, "mean_absolute_difference_in_changes_between_members_as_percent_of_their_mean_size": 3.6}, "CCSD(T) against ωB97M-V": {"on_each_member's_sign": {"agree": 8, "disagree": 0}, "on_each_pair's_order": {"agree": 26, "disagree": 1, "too_close_to_tell": 1}, "mean_difference": -2.96, "mean_absolute_difference_as_percent_of_the_mean_size": 4.8, "mean_absolute_difference_in_changes_between_members_as_percent_of_their_mean_size": 6.2}}}, {"quantity": "the saddle point's enthalpy over the separate reactants at 298 K, in kJ/mol", "methods_and_checks": ["Single points, in Gaussian bases, on PBE0-D3(BJ) structures, with shared vibrational and spin–orbit terms. CCSD(T) is in a triple-zeta basis, with MP2's correction to quadruple zeta. A member may never have been made. The check that follows covers only the members that are marked as within it. A check on 9 measured activation energies (of β-hydride elimination from alkyls of B, Al and Ga, and of the decay of SiH4, Si2H6 and GeH4) missed its marks, as only 5 gave a saddle in PBE0. With ωB97M-V added for such saddles, 9 of the same cases give one, and ωB97M-V is off by a mean of 10 kJ/mol (6.3%), and most on Si2H6, whose saddle lies under its products. Its changes between like molecules are 83% off, and too few are clear for a verdict."], "members": [{"member": "BH2(NiPr2)", "note": "In enthalpy the saddle lies below the separate products, so parting those takes more than this barrier. The DFT code warned of the saddle in ωB97M-V (changed spin), so that method's value is less sure. The DFT code warned of the saddle in ωB97M(2) (changed spin), so that method's value is less sure. The DFT code warned of the saddle in r²SCAN-D4 (changed spin, unstable start), so that method's value is less sure. Its own record has more doubts.", "ωB97M-V": 434.8, "PBE0-D3(BJ)": 431.1, "r²SCAN-D4": 426.7, "ωB97M(2)": 440.8, "CCSD(T)": 433.3}, {"member": "AlH2(NiPr2)", "note": "The DFT code warned of the saddle in ωB97M-V (changed spin), so that method's value is less sure. The DFT code warned of the saddle in ωB97M(2) (changed spin), so that method's value is less sure. The DFT code warned of the saddle in r²SCAN-D4 (changed spin, unstable start), so that method's value is less sure.", "ωB97M-V": 278.0, "PBE0-D3(BJ)": 257.8, "r²SCAN-D4": 251.3, "ωB97M(2)": 277.0, "CCSD(T)": 264.9}, {"member": "GaH2(NiPr2)", "ωB97M-V": 246.8, "PBE0-D3(BJ)": 231.1, "r²SCAN-D4": 220.8, "ωB97M(2)": 245.5, "CCSD(T)": 232.7}, {"member": "InH2(NiPr2)", "ωB97M-V": 205.4, "PBE0-D3(BJ)": 185.5, "r²SCAN-D4": 172.5, "ωB97M(2)": 202.5, "CCSD(T)": 192.1}, {"member": "PH2(NiPr2)", "note": "The saddle is a singlet, and leads to products of that spin or to their complex. Reaching the triplet product needs a change of spin, and a saddle in that spin may lie lower.", "ωB97M-V": 215.0, "PBE0-D3(BJ)": 206.0, "r²SCAN-D4": 198.5, "ωB97M(2)": 213.1, "CCSD(T)": 210.3}, {"member": "AsH2(NiPr2)", "note": "The saddle is a singlet, and leads to products of that spin or to their complex. Reaching the triplet product needs a change of spin, and a saddle in that spin may lie lower.", "ωB97M-V": 173.4, "PBE0-D3(BJ)": 163.3, "r²SCAN-D4": 156.2, "ωB97M(2)": 170.9, "CCSD(T)": 165.9}, {"member": "SbH2(NiPr2)", "note": "The saddle is a singlet, and leads to products of that spin or to their complex. Reaching the triplet product needs a change of spin, and a saddle in that spin may lie lower.", "ωB97M-V": 166.6, "PBE0-D3(BJ)": 153.4, "r²SCAN-D4": 146.3, "ωB97M(2)": 161.1, "CCSD(T)": 155.1}, {"member": "BiH2(NiPr2)", "note": "The saddle is a singlet, and leads to products of that spin or to their complex. Reaching the triplet product needs a change of spin, and a saddle in that spin may lie lower. BiH has a degenerate ground state, whose spin–orbit lowering (about 30 kJ/mol to first order) is treated only roughly, and may be missed in part or wholly. Every method shares that error.", "ωB97M-V": 134.2, "PBE0-D3(BJ)": 121.9, "r²SCAN-D4": 116.4, "ωB97M(2)": 127.6, "CCSD(T)": 122.7}], "agreement": {"margin": 4.0, "all methods": {"on_each_member's_sign": {"agree": 8, "disagree": 0}, "on_each_pair's_order": {"agree": 28, "disagree": 0}}, "PBE0-D3(BJ) against ωB97M-V": {"on_each_member's_sign": {"agree": 8, "disagree": 0}, "on_each_pair's_order": {"agree": 28, "disagree": 0}, "mean_difference": -13.0, "mean_absolute_difference_as_percent_of_the_mean_size": 5.6, "mean_absolute_difference_in_changes_between_members_as_percent_of_their_mean_size": 6.5}, "r²SCAN-D4 against ωB97M-V": {"on_each_member's_sign": {"agree": 8, "disagree": 0}, "on_each_pair's_order": {"agree": 28, "disagree": 0}, "mean_difference": -20.7, "mean_absolute_difference_as_percent_of_the_mean_size": 8.9, "mean_absolute_difference_in_changes_between_members_as_percent_of_their_mean_size": 8.8}, "ωB97M(2) against ωB97M-V": {"on_each_member's_sign": {"agree": 8, "disagree": 0}, "on_each_pair's_order": {"agree": 28, "disagree": 0}, "mean_difference": -1.96, "mean_absolute_difference_as_percent_of_the_mean_size": 1.5, "mean_absolute_difference_in_changes_between_members_as_percent_of_their_mean_size": 4.0}, "CCSD(T) against ωB97M-V": {"on_each_member's_sign": {"agree": 8, "disagree": 0}, "on_each_pair's_order": {"agree": 28, "disagree": 0}, "mean_difference": -9.65, "mean_absolute_difference_as_percent_of_the_mean_size": 4.2, "mean_absolute_difference_in_changes_between_members_as_percent_of_their_mean_size": 5.1}}}]}